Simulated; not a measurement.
{"film": "amorphous In–Ga–Sn oxide (In:Ga:Sn = 4:1:1)", "defect": "one H in an oxygen vacancy", "series": "Single H atoms in oxygen vacancies in amorphous In–Ga–Sn oxide (In:Ga:Sn = 4:1:1), from site to site", "method": "Plane-wave PAW DFT in our DFT code, at the one k-point (¼, ¼, ¼) and at the film's own fixed lattice. r²SCAN found the structures, with the middle of a smooth cutoff at 330 eV in the searches and then at 540 eV. HSE06, DD-PBE0 and HISS are single points at those structures, at 510 eV. DD-PBE0 has 1/ε∞ = 0.254 of exact exchange, by the film's calculated ε∞, and HISS is a double range-separated hybrid. An even number of electrons was relaxed without spin, and then tested for a lower magnetic state in r²SCAN, but in the hybrids only at saddles with a narrow gap. \"HSE06, relaxed\" is no single point, but has each structure converged again in HSE06. At each charge DFT relaxed starting structures about the site, and for a full shell that stayed there a learned potential proposed more. The lowest form at the site was taken, which needn't be the lowest in the cell. Where hops were searched, it then settled, step by step, into any lower minimum that it reaches with its electrons kept, either over less than 0.2 eV or, if that minimum is no hop away, by a way no higher than its lowest hop. Values are for the settled form unless they say otherwise. Only forms with the H on metal were searched, and a hydroxyl beside trapped electrons may lie lower, as one did by 1.1 eV in r²SCAN in a cell of amorphous SnO₂. Further electrons count as the defect's if a metal within 4.2 Å of the H has a good share of them, so their trap may be a new bond beside it. Some starts at −1 moved metals, an O or the H by 1 to 3 Å to make room for one, and how fast such a form arises is unknown. The learned potential followed up only the first round of those starts, and only where that gave a new or lower form. A formation energy has the Fermi level at the conduction edge, counts O from ½O₂ and H from ½H₂ at rest, and has Kumagai and Oba's correction for a charge's images. A level (q/q′) is the Fermi level at which those charges tie. Levels are counted from the same method's conduction edge in the perfect cell, with its atoms at rest, so a negative one is in the gap and a positive one in the band. That edge is at Γ, from a 2×2×2 mesh. Electrons that spread over more than a quarter of the atoms are the band's, and give no value. Atoms' shares and charges, lengths and harmonic wavenumbers are r²SCAN's. A free energy adds the ideal gas and three modes for each atom that comes or goes, and no other change in the film's vibrations or edges. To see whether the glass itself had relaxed, each full shell's form was undone, with any missing O put back in the best of up to 25 holes. A form one hop away wasn't, and may include such a gain. It's the end of one of the lowest few hops, and others may end lower. A metal counts as bonded to O and to H within 2.65 and 2.45 Å for In, 2.35 and 2.2 Å for Ga and 2.6 and 2.35 Å for Sn. A bond to O is broken or made if it passes that by 0.15 Å on both sides. Coordinates are in Å from the O, the vacant site, the H or the middle of two H.", "film's_making": "The film is modelled by 6 cubic and periodic cells of 155 atoms, with no surface and no hydrogen of their own. They're fully oxidised (In at +3, Ga at +3, Sn at +4), so no cation dopes them, and they have no carriers. A learned potential cooled each from a melt, at 30 K/ps from 1,900 to 700 K, at no pressure. Its cations began mixed at random, and cells so small can't show whether they would separate. r²SCAN relaxed the cells to zero pressure, though a cube keeps a shear stress, mostly of 1 to 2 GPa, and aged them: it put a vacancy (neutral, and +2) or a proton at each O, or a hydride beside each metal atom, relaxed, undid that and relaxed again, and kept forms that were over 0.04 eV lower with no O–O or metal–metal bond. A wider search can still find lower ones. A sputtered or ALD film isn't made so, and its structure may differ.", "known_errors": "A random sample of defects was repeated, across some tens of amorphous oxides of In or Sn with various other cations. At the same structures, 34 r²SCAN levels differed in VASP by 0.03 eV, and 70 formation energies by 0.05 (root mean squares; 2 and 4% of the gap). From each method's conduction edge, 136 levels lay on average 0.53 eV higher in r²SCAN than in the RPA with G₀W₀'s edge, and 0.38 higher in HSE06 (20 and 14% of G₀W₀'s gap). DD-PBE0's and HISS's differed from the RPA's by 2 and 4% of it (root mean squares), though their gaps are 19 and 23% wider. None of those was a one-electron level, or that of a hydroxyl's own search. The following tests are of the same methods in amorphous In–Ga–Zn oxides, and not in this film. At 34 sites r²SCAN's search was repeated with twice the effort and another seed. Of their 60 forms, 49 kept their energy within 0.05 eV. Seven came out lower, by up to 0.4 eV (about 30% of r²SCAN's gap), and four higher, by up to 0.75. Forms in five compositions were relaxed again in cells eight times as large, in r²SCAN at the lower cutoff and with no new search. Some bare vacancies then gave their electrons to the band, and fell by 0.4 to 1.5 eV (30% of r²SCAN's gap or more), so the small cell can hold forms that a film wouldn't. They were all three neutral ones whose filled level lay within 0.3 eV of the conduction edge, three of 13 from there to 0.7, and seven of nine at +1 within 0.6, but none of 13 deeper forms. With electrons kept at the defect, 39 levels moved by 0.05 eV (root mean square; 4% of that gap), and 81 formation energies by 0.06, but 20 others, in which more than five atoms move over 0.5 Å, by 0.18 (15%). Those tests were made before starts that rearrange the film were added at −1. With about twice the starts, that form's energy then stayed within 0.05 eV at 11 of 16 sites, fell at two, by up to 0.7 eV (about half of r²SCAN's gap), and rose at three, by up to 0.5. In cells eight times as large, 20 forms with two electrons trapped beside one H were relaxed again too. Five of the nine whose filled level lay over r²SCAN's conduction edge or within 0.3 eV of it gave them to the band, but none of 11 deeper ones. With their electrons kept, their levels moved by 0.05 eV (root mean square; 3% of r²SCAN's gap).", "lab_check": "Nothing that this method gives for defects in this film has been checked against measurements. Against six measured amorphous oxides with Sn or Mg, HSE06's gaps were on average 31% too narrow, and HISS's and DD-PBE0's 12 and 15% off (root mean squares). What follows is of the same method in oxides of In, Ga and Zn alone. We found no measured thermodynamic level or formation energy of this defect in an amorphous film, so those and their trends with composition are unchecked. In crystalline ZnO, r²SCAN makes H on an O site a shallow donor, as is observed. Five of hydrogen's harmonic wavenumbers in crystalline ZnO and In₂O₃ were 5.3% from measured ones in r²SCAN (root mean square, with the stretches' anharmonicity taken out), which just misses our bar of 5%. This defect's two were 8% low and 5% high. HSE06's gap of amorphous InGaZnO₄ is 21% under measured ones, and DD-PBE0's and HISS's are 8 to 9% over.", "cell": {"atoms": "In40 Ga10 Sn10 O95", "side_Å": 12.67, "film's_density_g/cm³": 6.61}, "site": "cell 4, site 120 (InGa2), an O that was chosen at random, apart from its cell's others", "that_O_in_the_perfect_film": {"its_metals_(and_how_many_O_each_has)": "Ga at 1.87 Å (4 O), Ga at 1.89 Å (5 O), In at 2.13 Å (5 O)", "Bader_charge_e": -1.32, "electron's_potential_energy_over_the_mean_at_O_eV": -0.52, "atoms_within_3.5_Å_xyz": "O 0.00 0.00 0.00; Ga 1.39 0.47 1.16; Ga -0.52 -0.72 -1.66; In -1.85 -0.25 1.02; O -2.17 -1.57 -0.70; O 1.04 2.31 1.12; O 0.14 -2.44 -1.62; O -1.67 1.82 1.60; O 0.66 0.23 2.86; O -1.57 0.55 -2.51; O 0.93 0.45 -2.85; In -0.78 3.04 0.12; O 2.78 -1.35 -1.18; O 3.18 0.21 1.15"}, "cell's_gap_eV": {"r²SCAN": 1.07, "HSE06": 2.01, "DD-PBE0": 2.74, "HISS": 2.92, "HSE06, relaxed": 2.08}, "calculated_static_permittivity_in_the_correction": 15.8, "charges": [{"charge": "+1", "starting_structures": "28", "hydrogen_is": "H on metal", "hydrogen": [{"nearest_O_Å": 2.736, "its_metals": "Ga at 1.66 Å (3 O), In at 2.13 Å (4 O)", "Bader_charge_e": -0.45}], "from_the_chosen_site_Å": 0.67, "film's_change": {"furthest_move": "Ga by 0.69 Å", "move_over_0.5_Å": "1 Ga and 1 In", "bonds_broken": "1 In–O", "bonds_made": "1 In–O and 1 Ga–O"}, "atoms_within_3.5_Å_xyz": "H 0.00 0.00 0.00; Ga 1.21 0.79 0.83; In -2.08 0.07 0.49; O 0.57 0.72 2.58; O 0.77 2.59 0.49; O -2.35 -1.14 -1.28; Ga -0.90 -0.52 -2.77; O -0.10 -2.08 -2.17; O -1.86 2.12 1.06; O 2.49 -0.82 -1.57; O -1.32 -2.58 1.14; O 3.00 0.58 0.79; O -2.14 -0.29 2.57; O 0.62 0.93 -3.27", "H's_wavenumbers_cm⁻¹": [1489, 774, 644], "formation_energy_eV": {"r²SCAN": 3.44, "HSE06": 3.4, "DD-PBE0": 3.73, "HISS": 4.06, "HSE06, relaxed": 3.4}, "of_which_the_images'_correction_in_r²SCAN_eV": 0.08, "to_add_for_a_free_energy_eV": {"for its O, against 0.2 bar of O₂": {"100 °C": -0.39}, "for its H, against 0.05 bar of H₂": {"100 °C": 0.29}, "note": "Those two gases can't be in equilibrium together. In H₂, water sets a far lower potential for O, which wasn't calculated."}}, {"charge": "0", "starting_structures": "8, of which 6 gave electrons to the conduction band", "hydrogen_is": "H on metal", "hydrogen": [{"nearest_O_Å": 2.487, "its_metals": "In at 1.80 Å (4 O), In at 2.11 Å (5 O)", "Bader_charge_e": -0.42}], "trapped_electrons": {"of_the_highest_filled_level": "In with 4 O has 35% (and gains 0.47 e)"}, "from_the_chosen_site_Å": 2.11, "film's_change": {"furthest_move": "Ga by 1.18 Å", "move_over_0.5_Å": "2 Ga, 1 O and 1 In", "bonds_broken": "1 In–O", "bonds_made": "1 In–O and 2 Ga–O"}, "trapped_electrons'_Kohn–Sham_level_eV": {"r²SCAN": 0.18, "HSE06": -0.21, "DD-PBE0": -0.87, "HISS": -0.67, "HSE06, relaxed": -0.59}, "formation_energy_eV": {"r²SCAN": 4.75, "HSE06": 4.47, "DD-PBE0": 4.49, "HISS": 4.7, "HSE06, relaxed": 4.43}}, {"charge": "−1", "starting_structures": "76, of which 42 gave electrons to the conduction band, 4 trapped their charge elsewhere in the film and 4 went to another place or bonding", "hydrogen_is": "H on metal", "hydrogen": [{"nearest_O_Å": 2.608, "its_metals": "In at 1.79 Å (4 O), In at 2.20 Å (5 O)", "Bader_charge_e": -0.43}], "trapped_electrons": {"of_the_highest_filled_level": "In with 3 O has 23% (and gains 0.72 e), Ga with 3 O has 16% (and gains 0.50 e)", "closest_of_those_metals": "In–Ga at 2.58 Å, against 3.04 in the perfect film"}, "from_the_chosen_site_Å": 2.11, "film's_change": {"furthest_move": "Ga by 1.27 Å", "move_over_0.5_Å": "2 Ga and 3 O", "bonds_broken": "2 In–O", "bonds_made": "1 In–O and 1 Ga–O"}, "atoms_within_3.5_Å_xyz": "H 0.00 0.00 0.00; In -1.03 1.16 0.89; In -0.39 0.37 -2.13; O 0.94 -1.24 -2.09; O -1.42 1.93 -1.08; O -1.65 -1.43 -1.69; O 1.25 0.40 2.66; Ga -1.14 -2.71 -0.40; O 0.36 2.74 1.20; O 2.55 1.63 -0.57; O -1.74 0.05 2.58; In 2.25 1.82 1.49; In -1.67 -2.02 2.03", "H's_wavenumbers_cm⁻¹": [1571, 802, 562], "trapped_electrons'_Kohn–Sham_level_eV": {"r²SCAN": -0.52, "HSE06": -1.14, "DD-PBE0": -1.84, "HISS": -1.75, "HSE06, relaxed": -1.19}, "formation_energy_eV": {"r²SCAN": 4.92, "HSE06": 4.42, "DD-PBE0": 4.1, "HISS": 4.17, "HSE06, relaxed": 4.36}, "of_which_the_images'_correction_in_r²SCAN_eV": 0.11, "to_add_for_a_free_energy_eV": {"for its O, against 0.2 bar of O₂": {"100 °C": -0.39}, "for its H, against 0.05 bar of H₂": {"100 °C": 0.3}, "note": "Those two gases can't be in equilibrium together. In H₂, water sets a far lower potential for O, which wasn't calculated."}}], "level_(+1/−1)_from_the_conduction_edge_eV": {"r²SCAN": 0.74, "HSE06": 0.51, "DD-PBE0": 0.19, "HISS": 0.05, "HSE06, relaxed": 0.48}, "stable_charge_at_the_conduction_edge,_before_any_hop": {"r²SCAN": "+1", "HSE06": "+1", "DD-PBE0": "+1", "HISS": "+1", "HSE06, relaxed": "+1"}, "those_methods_agree_on_it": true, "formation_energy_of_this_site's_vacancy_with_no_H,_before_any_settling_elsewhere,_by_charge_eV": {"+2": {"r²SCAN": 3.78, "HSE06": 3.74, "DD-PBE0": 4.4, "HISS": 4.76, "HSE06, relaxed": 3.76}, "0": {"r²SCAN": 4.08, "HSE06": 3.73, "DD-PBE0": 3.74, "HISS": 3.92, "HSE06, relaxed": 3.7}}, "energy_of_filling_it_from_H₂,_for_each_H,_with_electrons_at_the_conduction_edge_eV": {"from charge 0 to +1": {"r²SCAN": -0.64, "HSE06": -0.33, "DD-PBE0": -0.01, "HISS": 0.14, "HSE06, relaxed": -0.3}, "from charge +2 to +1": {"r²SCAN": -0.34, "HSE06": -0.34, "DD-PBE0": -0.67, "HISS": -0.69, "HSE06, relaxed": -0.37}}, "notes": ["At charge 0, in r²SCAN, HSE06 and relaxed HSE06, the highest filled level lies over the conduction edge or within 0.6 eV of it, so in a larger cell the band may take its electrons."], "note_on_the_runs": "A run of rough relaxations has up to four, with the time of all and the steps of the longest.", "run_times": ["rough r²SCAN relaxations of a search, in our DFT code, 45 runs (155 atoms): 95 to 1,916 s each on 4 vCPUs (AMD EPYC, Intel Xeon).", "relaxations with a learned potential, and not DFT, 2 runs (155 atoms): 7 to 8 s each on one shared H100.", "r²SCAN relaxation and single point, in our DFT code, 4 runs (155 atoms): 181 to 601 s each on 8 vCPUs (AMD EPYC, Intel Xeon).", "single points in HSE06, DD-PBE0, HISS, with the search for lower states, in our DFT code, 4 runs (155 atoms): 37 to 72 s each on one H100.", "HSE06 relaxation and single point, in our DFT code, 4 runs (155 atoms): 23 to 38 s each on one H100.", "r²SCAN force constants by finite differences, in our DFT code, 3 runs (155 atoms): 185 to 441 s each on 8 vCPUs (AMD EPYC, Intel Xeon).", "the molecule O₂ in each method, in our DFT code (2 atoms): 59 s on one H200.", "the molecule H₂ in each method, in our DFT code (2 atoms): 42 s on one H200.", "single points in r²SCAN, HSE06, DD-PBE0, HISS, with the search for lower states, in our DFT code (155 atoms): 105 s on one H100.", "single points in HSE06, with the search for lower states, in our DFT code (155 atoms): 33 s on one H100."]}